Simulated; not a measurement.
{"formula": "YMg14Hf", "space_group": "Amm2", "property": "orbital make-up of the electronic states", "method": {"name": "r²SCAN, with Löwdin's projections of the states", "program": "our DFT code", "known_error": "In our tests on 61 crystals, our DFT code and VASP agreed within 0.05 eV on a centre and 1 point on a share nine times in ten, but another choice of orbitals often changes a share by 10 to 60% of itself, and typically moves a centre by 0.1 eV, or by 0.3 for an early metal's d and 0.7 for a metal's p."}, "notes": ["Our DFT code projects the states on free atoms' orbitals, made orthogonal by Löwdin's method, and our own script averages over energy, so counts and shares are approximate.", "A shell's centre is the mean energy of the middle 80% of its filled states, over all its element's atoms, and its marks are the means around their 10% and 90% points. Its count includes its share of the bonds, so a formally empty shell has one too.", "Energies are from the Fermi level, and states are counted down to −17 eV. A shell may have gaps between its marks, so its centre is a mean and needn't be a level. Weight in a distant band can pull a mark far out, and the centre too.", "Densities of states are of both spins, and are converged to about 5%, except beside narrow peaks and in dips. Those at the Fermi level are averaged over about 0.1 eV, so beside a steep edge they take in its tail.", "The d shell of Y is wide enough to take in part of the neighbours' states, so its weight in the filled states and at the Fermi level can be too high.", "These states are calculated without spin–orbit coupling, which would split Hf 5d."], "caution": "Some of these results are doubtful; see the notes after them.", "values": {"filled_shells": {"Y 4d": {"electrons_per_atom": 2.9, "centre_eV": -1.35, "lower_mark_eV": -3.3, "upper_mark_eV": -0.2}, "Hf 5d": {"electrons_per_atom": 3.7, "centre_eV": -1.16, "lower_mark_eV": -2.9, "upper_mark_eV": -0.2}}, "states_at_the_fermi_level_per_eV_per_atom": 0.53, "mean_states_per_eV_per_atom_in_ranges_from_the_fermi_level": {"−1.5 to 0 eV": 0.52, "−0.3 to 0 eV": 0.52, "0 to 0.3 eV": 0.62, "0 to 1.5 eV": 0.52}, "shares_at_the_fermi_level_percent": {"Hf 5d": 21, "Y 4d": 16, "the rest": 63}, "states_at_the_fermi_level_per_eV_per_atom_of_its_element": {"Y 4d": 1.38, "Hf 5d": 1.75}}, "structure": {"cell": {"a": 10.319, "b": 6.406, "c": 11.275}, "sites": [["Y", "2a", 0, 0, 0], ["Mg", "2b", 0.5, 0, 0.0022], ["Mg", "2b", 0.5, 0, 0.503], ["Mg", "4c", 0.2436, 0, 0.343], ["Mg", "4c", 0.2552, 0, 0.8338], ["Mg", "4d", 0, 0.2468, 0.2524], ["Mg", "4e", 0.5, 0.2467, 0.254], ["Mg", "8f", 0.2536, 0.2471, 0.588], ["Hf", "2a", 0, 0, 0.5132]], "relaxed_in": "r²SCAN", "starting_structure": "a calculated one from the Alexandria database"}, "ground_state": {"method": "r²SCAN", "program": "our DFT code", "energy_above_hull_meV_per_atom": 79, "magnetic_order": "none"}, "notes_on_the_results": {"notes": ["Within 1.5 eV of the Fermi level the density of states, per eV and atom and averaged over about 0.1 eV, is highest (0.67) at +0.25 eV. It stays above half of that from −2.93 to +1.03 eV, which reaches beyond those 1.5 eV. Within 1.5 eV of the Fermi level it is lowest (0.32) at +1.10 eV.", "The rest of the states lies in shells that aren't named, such as most elements' outer s, or in no orbital, as between the atoms. At the Fermi level it is so large that the named shells are a poor description. Most metals' empty p shells aren't projected on, so their neighbours' counts and shares take in part of that weight.", "The remaining notes are on the crystal's structure and ground state.", "Learned potentials relaxed some other structures of this formula and put them higher, and DFT didn't calculate them, so one may still be lower."]}, "run_times": {"this_property": ["Our DFT code, r²SCAN single point with density of states (16 atoms, 196 k-points, 1,008-point k-mesh for the density of states): 56 s on 16 vCPUs (AMD EPYC)."]}}